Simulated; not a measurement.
{"formula": "Na2Ni3(PO4)2(OH)2", "space_group": "C2/m", "property": "dielectric response", "method": {"name": "r²SCAN+U (U = 2.4 eV on Ni) finite displacements for the vibrations and the Born charges, by forces and Berry phases, and HSE06 perturbation theory for the electronic permittivity, at 0 K, in its magnetic order and averaged over that order's domains", "program": "dft", "known_error": "In our tests of this method on magnetic insulators in which HSE06 gave a value, most of them with a U, the electronic permittivity was typically 5% from the measured one (12 crystals, whose mean errors reached 10%), and the static one typically 7% (15, many measured at room temperature, whose mean errors reached 21%), but no tested crystal was molecular or hydrogen-bonded."}, "notes": ["Perturbation theory here doesn't take r²SCAN with spin, so the electronic permittivity is HSE06's, on the same structure.", "Harmonic stretches of bonds to H lie several per cent above the real ones.", "Any group that turns in the real crystal, and would add to the static permittivity, is held here in one orientation.", "The indices and the reflectance, at normal incidence, hold well below the gap and above the vibrations, and the polarisability is by Clausius and Mossotti's relation. A single permittivity is a mean over directions, and the single index and the reflectance follow from the mean electronic permittivity. The principal indices are listed lowest first, and the birefringence is their spread.", "Tensors have x along a and y in the plane of a and b, and a Born tensor is that of the atom at its site's listed position, with a row for each direction of the field. An element's sites are numbered in the structure's order.", "The listed frequencies are harmonic, at Γ and transverse, with each degenerate set given once. Stability away from Γ wasn't calculated.", "The remaining notes are on the crystal's structure and ground state.", "In our tests on oxides of divalent Mn or Ni, the gap in r²SCAN with a U was mostly too narrow, by up to 1.8 eV.", "r²SCAN+U can choose the wrong magnetic order, or give one to a crystal that really has none."], "structure": {"cell": {"a": 14.238, "b": 5.679, "c": 4.941, "beta": 104.07}, "sites": [["Na", "4i", 0.2325, 0, 0.2863], ["Ni", "2a", 0, 0, 0], ["Ni", "4h", 0, 0.2677, 0.5], ["H", "4i", 0.1426, 0, 0.7534], ["P", "4i", 0.3742, 0, 0.9032], ["O", "4i", 0.0722, 0, 0.7113], ["O", "4i", 0.2639, 0, 0.8059], ["O", "4i", 0.4046, 0, 0.2277], ["O", "8j", 0.0881, 0.2749, 0.2173]], "relaxed_in": "r²SCAN+U (U = 2.4 eV on Ni)", "starting_structure": "a calculated one from the Materials Project"}, "values": {"static_permittivity": 11.9, "electronic_permittivity": 2.88, "ionic_permittivity": 8.98, "refractive_index": 1.7, "principal_refractive_indices": [1.678, 1.706, 1.708], "birefringence": 0.03, "reflectance_below_the_gap": 0.067, "electronic_polarisability_Å3_per_formula_unit": 17.8, "static_permittivity_tensor": [[6.93, 0, 0.33], [0, 21.6, 0], [0.33, 0, 7.07]], "electronic_permittivity_tensor": [[2.82, 0, -0.01], [0, 2.92, 0], [-0.01, 0, 2.91]], "born_charges_e": [{"site": "Na", "mean": 1.16, "tensor": [[1.27, 0, 0.06], [0, 1.1, 0], [0.04, 0, 1.12]]}, {"site": "Ni1", "mean": 2.01, "tensor": [[1.67, 0, -0.13], [0, 2.55, 0], [-0.34, 0, 1.82]]}, {"site": "Ni2", "mean": 2.02, "tensor": [[1.62, 0, -0.17], [0, 2.04, 0], [-0.03, 0, 2.41]]}, {"site": "H", "mean": 0.64, "tensor": [[1.37, 0, 0.21], [0, 0.27, 0], [0.22, 0, 0.28]]}, {"site": "P", "mean": 3.57, "tensor": [[3.64, 0, 0.11], [0, 3.5, 0], [-0.03, 0, 3.59]]}, {"site": "O1", "mean": -1.41, "tensor": [[-1.53, 0, -0.02], [0, -1.41, 0], [-0.03, 0, -1.29]]}, {"site": "O2", "mean": -1.75, "tensor": [[-2.77, 0, -0.44], [0, -1.18, 0], [-0.42, 0, -1.31]]}, {"site": "O3", "mean": -1.75, "tensor": [[-1.21, 0, -0.31], [0, -1.31, 0], [-0.28, 0, -2.72]]}, {"site": "O4", "mean": -1.75, "tensor": [[-1.62, -0.6, 0.32], [-0.61, -2.14, 0.24], [0.35, 0.25, -1.49]]}], "infrared_active_frequencies_cm-1": [51, 126, 150, 161, 171, 196, 199, 240, 251, 257, 292, 355, 433, 448, 466, 498, 506, 558, 572, 587, 893, 913, 954, 965, 970, 1063, 3487], "permittivity_that_each_adds": [5.18, 0.05, 0.07, 0.5, 0.28, 0.19, 0.44, 0.3, 0.41, 0.21, 0.31, 0.0, 0.05, 0.08, 0.03, 0.07, 0.05, 0.04, 0.06, 0.06, 0.05, 0.04, 0.19, 0.14, 0.0, 0.16, 0.03], "other_optical_frequencies_cm-1": [70, 140, 143, 147, 169, 181, 191, 215, 215, 235, 298, 321, 398, 422, 455, 479, 531, 571, 583, 590, 885, 929, 954, 956, 981, 1085, 3499], "highest_polar_longitudinal_frequency_cm-1": 3541}, "ground_state": {"method": "r²SCAN+U", "program": "dft", "energy_above_hull_meV_per_atom": 0, "magnetic_order": "antiferromagnetic"}, "notes_on_the_results": {"notes": ["Of the 8.98 that the ions add to the mean permittivity, 5.18 comes from the vibration at 51 cm⁻¹ (kinetic energy 78% Na and 18% O). The polar vibrations' mean frequency, weighted by what each adds and taken over inverse squares, is 66 cm⁻¹.", "The lowest optical vibration's kinetic energy is 78% Na and 18% O, and the highest one's 94% H.", "The structure's symmetry forbids piezoelectricity.", "For comparison, the crystal was relaxed again and calculated wholly in PBEsol, with a U of 6.2 eV on Ni. Its volume there is the same. Its gap on the k-mesh is then 3.90 eV. That gives a mean electronic permittivity of 3.15 and a static one of 12.7, with the lowest vibration at 50 cm⁻¹. That relaxation, and any run in PBEsol with phonons or Berry phases, count in this record's times, but not in its values."]}, "run_times": {"this_property": ["r²SCAN+U finite-difference Γ-point phonons with their ground state (38 atoms, 24 k-points, spin-polarised): 19 min on 16 vCPUs (AMD EPYC).", "r²SCAN+U single point with Berry-phase polarisation, 58 runs (38 atoms, 30 k-points, spin-polarised): 20 to 58 s each on 16 vCPUs (AMD EPYC), summing to 38 min.", "HSE06 single point (38 atoms, 8 k-points, spin-polarised): 46 s on 16 vCPUs (AMD EPYC).", "HSE06 DFPT permittivity and Born charges with their ground state (38 atoms, 8 k-points, further k-points of its own for the field's response, spin-polarised): 5.5 min on 32 vCPUs (AMD EPYC).", "PBEsol+U single point, 2 runs (38 atoms, spin-polarised): 58 s (24 k-points) and 1.9 min (120 k-points) on 4 vCPUs (Intel Xeon).", "PBEsol+U relaxation (38 atoms, 24 k-points, spin-polarised, 6 steps): 52 s on 4 vCPUs (AMD EPYC).", "PBEsol+U single point with band energies (38 atoms, 120 k-points, bands at 125 k-points, spin-polarised): 5 s on one H100 GPU.", "PBEsol+U single point with band energies (38 atoms, 120 k-points, bands at 74 k-points, spin-polarised): 54 s on 16 vCPUs (AMD EPYC).", "PBEsol+U DFPT Γ-point phonons, permittivity and Born charges with their ground state (38 atoms, 24 k-points, further k-points of its own for the field's response, spin-polarised): 3.0 min on 16 vCPUs (AMD EPYC).", "Together these used 20 vCPU-hours and 5 s of an H100."]}}